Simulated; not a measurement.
{"formula": "SrRh2Zn2", "space_group": "I4/mmm", "property": "orbital make-up of the electronic states", "method": {"name": "r²SCAN, with Löwdin's projections of the states", "program": "our DFT code", "known_error": "In our tests on 61 crystals, our DFT code and VASP agreed within 0.05 eV on a centre and 1 point on a share nine times in ten, but another choice of orbitals often changes a share by 10 to 60% of itself, and typically moves a centre by 0.1 eV, or by 0.3 for an early metal's d and 0.7 for a metal's p."}, "notes": ["Our DFT code projects the states on free atoms' orbitals, made orthogonal by Löwdin's method, and our own script averages over energy, so counts and shares are approximate.", "A shell's centre is the mean energy of the middle 80% of its filled states, over all its element's atoms, and its marks are the means around their 10% and 90% points. Its count includes its share of the bonds, so a formally empty shell has one too.", "In our tests against measurement (in arXiv:1505.05245 and arXiv:2007.11150), r²SCAN put the d states of Zn and Cd 1.6 to 3.2 eV too high.", "Energies are from the Fermi level, and states are counted down to −12 eV, or −17 for Zn 3d. A shell may have gaps between its marks, so its centre is a mean and needn't be a level. Weight in a distant band can pull a mark far out, and the centre too.", "Densities of states are of both spins, and are converged to about 5%, except beside narrow peaks and in dips. Those at the Fermi level are averaged over about 0.1 eV, so beside a steep edge they take in its tail.", "The rest of the states lies in shells that aren't named, such as most elements' outer s, or in no orbital, as between the atoms. Most metals' empty p shells aren't projected on, so their neighbours' counts and shares take in part of that weight.", "The empty d shell of Sr is projected on for the shares, and not for the counts.", "The d shell of Sr is wide enough to take in part of the neighbours' states, so its weight at the Fermi level can be too high."], "structure": {"cell": {"a": 4.296, "c": 10.255}, "sites": [["Sr", "2a", 0, 0, 0], ["Rh", "4e", 0, 0, 0.3788], ["Zn", "4d", 0, 0.5, 0.25]], "relaxed_in": "r²SCAN", "starting_structure": "a calculated one from the Alexandria database"}, "values": {"filled_shells": {"Rh 4d": {"electrons_per_atom": 8.8, "centre_eV": -2.0, "lower_mark_eV": -3.6, "upper_mark_eV": -0.7}, "Zn 3d": {"electrons_per_atom": 10.0, "centre_eV": -6.94, "lower_mark_eV": -7.2, "upper_mark_eV": -6.7}}, "states_at_the_fermi_level_per_eV_per_atom": 0.41, "mean_states_per_eV_per_atom_in_ranges_from_the_fermi_level": {"−1.5 to 0 eV": 0.92, "−0.3 to 0 eV": 0.39, "0 to 0.3 eV": 0.41, "0 to 1.5 eV": 0.42}, "shares_at_the_fermi_level_percent": {"Rh 4d": 58, "Sr 4d": 12, "Zn 3d": 2, "the rest": 28}, "states_at_the_fermi_level_per_eV_per_atom_of_its_element": {"Sr 4d": 0.26, "Rh 4d": 0.6, "Zn 3d": 0.017}}, "ground_state": {"method": "r²SCAN", "program": "our DFT code", "energy_above_hull_meV_per_atom": 86, "magnetic_order": "none"}, "notes_on_the_results": {"notes": ["Within 1.5 eV of the Fermi level the density of states, per eV and atom and averaged over about 0.1 eV, is highest (1.38) at −0.65 eV. Within 1.5 eV of the Fermi level it is lowest (0.38) at −0.25 eV."]}, "run_times": {"this_property": ["Our DFT code, r²SCAN single point with density of states, 2 runs (5 atoms, 9×9×9 k-mesh, 17×17×17 k-mesh for the density of states): 49 to 50 s each on 4 vCPUs (Intel Xeon).", "Of these, the runs added for the analysis of the shells (methods run: r²SCAN) used 3.3 vCPU-minutes.", "Of these, the runs added for the analysis of the Fermi level (methods run: r²SCAN) used 3.3 vCPU-minutes.", "A calculation may also rest on runs that weren't added for it."]}}